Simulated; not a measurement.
{"formula": "Ca5N2S2", "space_group": "C2/m", "property": "spin–orbit splittings at the band edges", "method": {"name": "r²SCAN with spin–orbit coupling", "program": "dft", "known_error": "In our tests on 11 semiconductors with no atom heavier than tellurium, r²SCAN's split-off energies were typically 5% under the measured ones (in Carrier and Wei, arXiv:cond-mat/0403409), while its gaps are usually too narrow, and its spin splittings have had only one test against measurement (Sakano et al., arXiv:1205.3005)."}, "notes": ["The bands, and so the gap, were made self-consistent with spin–orbit coupling, with no atom moved.", "The crystal has an inversion, which with time reversal keeps every level twofold, so no band's spins are split.", "Coordinates of k are in the reciprocal axes of the conventional cell.", "The remaining notes are on the crystal's structure and ground state.", "The gap in r²SCAN is typically 20 to 30% too narrow, by our tests."], "structure": {"cell": {"a": 13.064, "b": 4.607, "c": 7.53, "beta": 124.93}, "sites": [["Ca", "2a", 0, 0, 0], ["Ca", "4i", 0.1191, 0, 0.7338], ["Ca", "4i", 0.3518, 0, 0.6208], ["N", "4i", 0.1126, 0, 0.4173], ["S", "4i", 0.3768, 0, 0.0327]], "relaxed_in": "r²SCAN", "starting_structure": "a calculated one from the Alexandria database"}, "values": {"r²SCAN_gap_without_the_coupling_eV": 1.85, "r²SCAN_gap_with_the_coupling_eV": 1.85, "valence_top_at": "zone-boundary point k = (0, 0, 0.5)", "conduction_bottom_at": "Γ", "valence_spin_splitting_meV": 0, "valence_spin_splitting_coefficient_α_eV_Å": 0, "conduction_spin_splitting_meV": 0, "conduction_spin_splitting_coefficient_α_eV_Å": 0}, "ground_state": {"method": "r²SCAN", "program": "dft", "energy_above_hull_meV_per_atom": 63, "magnetic_order": "none"}, "notes_on_the_results": {"notes": ["Without the coupling, neither edge is a threefold level that lies clear of the other bands, so no split-off energy is given."]}, "run_times": {"this_property": ["r²SCAN+SOC single point with band energies (9 atoms, 45 k-points, with a search for the band edges over many further k-points): 13 s on 16 vCPUs (AMD EPYC)."]}}